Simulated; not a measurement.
{"formula": "MgS", "space_group": "R3m", "property": "surface energy and band edges", "of": {"face": "(0 1 -1 2)", "terminations": ["half a plane of Mg, with S at 0.35 Å, Mg at 0.92 Å, S at 1.27 Å and Mg at 1.61 Å beneath it as cut", "half a plane of Mg, with S at 0.57 Å, Mg at 0.92 Å and S at 1.26 Å beneath it as cut"]}, "method": {"name": "r²SCAN on a slab, with HSE06 for the band edges that are marked so", "program": "dft", "known_error": "In our tests on ten faces, ionisation energies were on average 0.4 eV off in HSE06 and 0.8 in r²SCAN, and up to 1.1 and 1.7 too low (MgO), and seven faces' affinities 0.3 and 0.4 eV off on average, and up to 0.9 and 1.2; the surface energy is untested."}, "notes": ["The band edges are the crystal's own, and leave out the face's states in the gap, which either side may hold.", "The cut leaves half of one plane on each side, and a face that ends in a whole plane can have very different values.", "The cut breaks 9.1 Mg–S (2.45 to 2.46 Å) bonds per nm², for the two new faces together.", "The slab's two sides differ, so its energy and stress are their means, and any pair of numbers is in the order of the terminations.", "The slab is bare and stoichiometric. A learned potential (PET-OMat) chose its cut and starting positions, from which r²SCAN relaxed it, with its middle held. A reconstruction may have been missed.", "The remaining notes are on the crystal's structure and ground state.", "The gap in r²SCAN is typically 20 to 30% too narrow, by our tests."], "caution": "Some of these results are doubtful; see the notes after them.", "values": {"mean_surface_energy_J_per_m2": 0.76, "ionisation_energy_eV": [7.33, 6.85], "electron_affinity_eV": [3.18, 2.7], "ionisation_energy_hse06_eV": [7.72, 7.24], "electron_affinity_hse06_eV": [3.19, 2.71], "filled_surface_states_above_valence_top_eV": 1.06, "mean_tensile_surface_stress_averaged_over_directions_N_per_m": -0.1, "outer_atoms_move_out_from_slab_middle_A": [{"Mg": -2.06}, {"Mg": -0.62}]}, "structure": {"cell": {"a": 4.022, "c": 48.572}, "sites": [["Mg", "3a", 0, 0, 0], ["Mg", "3a", 0, 0, 0.1332], ["Mg", "3a", 0, 0, 0.2663], ["Mg", "3a", 0, 0, 0.3999], ["Mg", "3a", 0, 0, 0.5331], ["S", "3a", 0, 0, 0.0505], ["S", "3a", 0, 0, 0.1837], ["S", "3a", 0, 0, 0.317], ["S", "3a", 0, 0, 0.4505], ["S", "3a", 0, 0, 0.5836]], "relaxed_in": "r²SCAN", "starting_structure": "a calculated one from the Alexandria database", "slab": {"atoms": 100, "thickness_A": 17.2, "surface_cell": {"a": 8.04, "b": 16.36, "gamma": 90.0}}}, "ground_state": {"method": "r²SCAN", "program": "dft", "energy_above_hull_meV_per_atom": 24, "magnetic_order": "none"}, "notes_on_the_results": {"notes": ["Relaxing forms new Mg–S bonds of 2.50 Å in place of severed ones.", "It moves Mg atoms by up to 2.5 Å, so the values are of a face that has rearranged, and may no longer end as it was cut.", "Another cut of this face gives 0.82 J/m², as the mean of its two sides.", "The remaining notes are on the crystal's structure and ground state.", "The crystal lies 24 meV per atom above another structure of this formula, a measured one (COD 9008672) in space group Fm-3m."]}, "run_times": {"this_property": ["The learned potential PET-OMat, first guess at the structure, which DFT may not use (10 atoms): 7 s on 4 vCPUs (AMD EPYC).", "The learned potential PET-OMat, screening and relaxations of candidate slabs, 5 runs (at most 128 atoms): from 62 s (1 face) to 5.1 min (14 faces) on 16 vCPUs (AMD EPYC), summing to 11 min.", "r²SCAN relaxation in a fixed cell, 6 runs (cell with vacuum): from 12 s (60 atoms, 3 k-points, 4 steps) to 74 s (100 atoms, 2 k-points, 5 steps) on 16 vCPUs, summing to 3.5 min.", "r²SCAN single point, 24 runs: from 8 s (60 atoms, 2 k-points, cell with vacuum) to 6.0 min (100 atoms, 28 k-points, cell with vacuum) on 16 vCPUs, summing to 33 min.", "r²SCAN single point, 6 runs: from 14 s (10 atoms, 72 k-points) to 45 s (60 atoms, 2 k-points, cell with vacuum) on 4 vCPUs (Intel Xeon), summing to 2.8 min.", "r²SCAN single point with band energies, 3 runs (6 k-points, bands at 17 k-points, cell with vacuum): from 1.8 min to 5.3 min (both of those: 100 atoms) on 16 vCPUs, summing to 11 min.", "r²SCAN single point with band energies, 2 runs (10 atoms, bands at 1 k-point): 8 s (25 k-points) and 9 s (49 k-points) on 4 vCPUs (Intel Xeon).", "HSE06 single point with band energies (10 atoms, 25 k-points, bands at 1 k-point): 9 s on 16 vCPUs (Intel Xeon).", "HSE06 single point, 3 runs (60 atoms, 2 k-points, cell with vacuum): 50 s to 1.9 min each on 16 vCPUs, summing to 4.1 min.", "Together these used 17 vCPU-hours.", "These runs were for 8 cuts of its faces together."]}}